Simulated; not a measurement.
{"formula": "LiInI2", "space_group": "Pnma", "property": "orbital make-up of the electronic states", "method": {"name": "r²SCAN+rVV10, with Löwdin's projections of the states", "program": "our DFT code", "known_error": "In our tests on 61 crystals, our DFT code and VASP agreed within 0.05 eV on a centre and 1 point on a share nine times in ten, but another choice of orbitals often changes a share by 10 to 60% of itself, and typically moves a centre by 0.1 eV, or by 0.3 for an early metal's d and 0.7 for a metal's p."}, "notes": ["Our DFT code projects the states on free atoms' orbitals, made orthogonal by Löwdin's method, and our own script averages over energy, so counts and shares are approximate.", "A shell's centre is the mean energy of the middle 80% of its filled states, over all its element's atoms, and its marks are the means around their 10% and 90% points. Its count includes its share of the bonds, so a formally empty shell has one too.", "Energies are from the valence-band top, and states are counted down to −17 eV. A shell may have gaps between its marks, so its centre is a mean and needn't be a level. Weight in a distant band can pull a mark far out, and the centre too.", "The shares of the highest filled and the lowest empty state are means over any states that are degenerate with them. Those within 0.3 eV can differ, since a flatter band nearby can outweigh that state.", "The rest of the states lies in shells that aren't named, such as most elements' outer s, or in no orbital, as between the atoms. Most metals' empty p shells aren't projected on, so their neighbours' counts and shares take in part of that weight.", "These states are calculated without spin–orbit coupling, which would split I 5p and In 5p.", "The remaining notes are on the crystal's structure and ground state.", "The gap of a halide in r²SCAN+rVV10 is typically 25 to 35% too narrow, by our tests.", "With spin–orbit coupling a gap in r²SCAN+rVV10 is usually too narrow, so it needn't be nearer the real one than the gap without."], "structure": {"cell": {"a": 9.317, "b": 4.745, "c": 12.808}, "sites": [["Li", "4c", 0.0548, 0.25, 0.0859], ["In", "4c", 0.2627, 0.25, 0.8075], ["I", "4c", 0.3091, 0.25, 0.5378], ["I", "4c", 0.4825, 0.25, 0.2102]], "relaxed_in": "r²SCAN+rVV10", "starting_structure": "a calculated one from the Alexandria database"}, "values": {"filled_shells": {"In 5s": {"electrons_per_atom": 1.9, "centre_eV": -3.08, "lower_mark_eV": -4.9, "upper_mark_eV": -0.5}, "In 5p": {"electrons_per_atom": 1.0, "centre_eV": null, "lower_mark_eV": null, "upper_mark_eV": -1.3}, "I 5p": {"electrons_per_atom": 5.4, "centre_eV": -2.38, "lower_mark_eV": -3.8, "upper_mark_eV": -1.3}}, "shares_within_0.3_eV_of_the_valence_band_top_percent": {"I 5p": 51, "In 5s": 42, "In 5p": 6, "the rest": 2}, "shares_within_0.3_eV_of_the_conduction_band_bottom_percent": {"In 5p": 80, "I 5p": 5, "the rest": 15}, "shares_of_the_highest_filled_state_percent": {"I 5p": 50, "In 5s": 44, "In 5p": 3, "the rest": 3}, "shares_of_the_lowest_empty_state_percent": {"In 5p": 81, "I 5p": 2, "the rest": 17}}, "ground_state": {"method": "r²SCAN+rVV10", "program": "our DFT code", "energy_above_hull_meV_per_atom": 46, "magnetic_order": "none"}, "notes_on_the_results": {"notes": ["Part of In 5p lies far down, among the s bands, which pull its lower mark down to −12.5 eV, and can pull its centre too, which comes out at −3.85 eV, so neither is given as a value."]}, "run_times": {"this_property": ["Our DFT code, r²SCAN+rVV10 single point with density of states (16 atoms, 54 k-points, 360-point k-mesh for the density of states): 49 s on 16 vCPUs (Intel Xeon)."]}}